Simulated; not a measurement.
{"formula": "C16H19BrO3S", "space_group": "P-1", "property": "relaxed structure and formation energy", "method": {"name": "r²SCAN+rVV10", "program": "dft", "known_error": "On molecular and organic crystals with hydrogen in our tests, none with a Hubbard U, it put 14 formation energies 0.1 eV per atom below their measured enthalpies, and made volumes 5% too small, on average. Its competing phases and elements may have used any of our builds. Put on one zero, their energies agreed within 0.13 meV per atom in nine of ten, but about one magnetic run in fifty ended in another state."}, "notes": ["The hull is built from a list of measured and predicted phases of these elements, in the same method. Most of those were relaxed by a learned potential and then loosely by DFT, which in a few left the potential's cell as it was.", "The formation energy leaves out zero-point energy, which matters with so much hydrogen.", "The cohesive energy is relative to free atoms, and not to free molecules.", "An organic compound can lie far above the hull and still keep, since its bonds change only over high barriers.", "The groups are judged by their atoms' distances, and leave out bonds to metals.", "A label such as C1 counts that element's sites, in the structure's order.", "The formation energy is relative to graphite, H₂ molecules, O₂ molecules, orthorhombic S₈ and solid Br₂.", "Our list of phases has no other structure of this formula, so none was compared.", "In a crystal of molecules, the gap in r²SCAN+rVV10 was typically 35 to 45% narrower than by G₀W₀ in our tests."], "values": {"formation_energy_eV_per_atom": -0.202, "energy_above_hull_meV_per_atom": 164, "cohesive_energy_eV_per_atom": 4.72, "band_gap_eV": 3.47, "gap_is_direct": true, "least_direct_gap_eV": 3.47, "density_g_per_cm3": 1.68, "volume_Å3_per_atom": 9.17, "magnetic_order": "none", "covalent_groups_of_non_metals_per_formula_unit": {"C16H19BrO3S": 1}, "dimensions_of_bonding": 0, "is_polar": false, "nearest_neighbours_Å": {"C–H": 1.08, "C–O": 1.36, "C–C": 1.37, "O–S": 1.45, "C–Br": 1.91}, "neighbours": {"C1, C4, C12, C15 and C16": "2 H at 1.09 to 1.10 Å (107 to 108° apart) and 2 C at 1.52 to 1.53 Å (C–C–C 110 to 112°)", "C2 and C6": "1 O at 1.36 to 1.37 Å and 2 C at 1.37 to 1.47 Å", "C3 and C11": "1 H at 1.08 Å and 2 C at 1.38 to 1.40 Å (C–C–C 116 to 121°)", "C5 and C10": "3 C at 1.39 to 1.49 Å", "C7": "2 C at 1.37 and 1.44 Å (107° apart) and 1 S at 1.74 Å", "C8 and C14": "3 H at 1.09 Å and 1 C at 1.47 to 1.49 Å", "C9": "2 C at 1.38 and 1.40 Å (123° apart) and 1 Br at 1.91 Å", "C13": "1 H at 1.10 Å, 2 C at 1.53 Å (C–C–C 112°) and 1 S at 1.80 Å", "H1, H2, H3, H4, H5, H6, H7, H8, H9, H10, H11, H12, H13, H14, H15, H16, H17, H18 and H19": "1 C at 1.08 to 1.10 Å", "O1": "2 C at 1.36 and 1.37 Å (108° apart)", "O2 and O3": "1 S at 1.45 Å", "S": "2 O at 1.45 Å (118° apart) and 2 C at 1.74 and 1.80 Å", "Br": "1 C at 1.91 Å"}, "lowest_mixture_of_other_formulas": [{"formula": "CH4", "space_group": "I-43m", "share_of_atoms": 0.375, "formation_energy_eV_per_atom": -0.258, "structure_is_from": "the Materials Project"}, {"formula": "C", "share_of_atoms": 0.325}, {"formula": "(H3O)Br·2H2O", "space_group": "Cc", "share_of_atoms": 0.275, "formation_energy_eV_per_atom": -0.978, "structure_is_from": "the Materials Project"}, {"formula": "S", "share_of_atoms": 0.025}], "energy_above_that_mixture_meV_per_atom": 164}, "structure": {"cell": {"a": 6.569, "b": 8.335, "c": 13.875, "alpha": 101.57, "beta": 99.31, "gamma": 91.2}, "sites": [["C", "2i", 0.0311, 0.2128, 0.4172], ["C", "2i", 0.0537, 0.3607, 0.8019], ["C", "2i", 0.0701, 0.2542, 0.1089], ["C", "2i", 0.0847, 0.0339, 0.3868], ["C", "2i", 0.0915, 0.7555, 0.0895], ["C", "2i", 0.0981, 0.3255, 0.9567], ["C", "2i", 0.1167, 0.7308, 0.1906], ["C", "2i", 0.1211, 0.4276, 0.7211], ["C", "2i", 0.1201, 0.8268, 0.9358], ["C", "2i", 0.1875, 0.3329, 0.0552], ["C", "2i", 0.2061, 0.8349, 0.0347], ["C", "2i", 0.2222, 0.3218, 0.4702], ["C", "2i", 0.2557, 0.0225, 0.3237], ["C", "2i", 0.3944, 0.4162, 0.0987], ["C", "2i", 0.3931, 0.307, 0.407], ["C", "2i", 0.4488, 0.1287, 0.3778], ["H", "2i", 0.0013, 0.4051, 0.6553], ["H", "2i", 0.0377, 0.7442, 0.6498], ["H", "2i", 0.0526, 0.042, 0.6538], ["H", "2i", 0.0869, 0.7792, 0.5349], ["H", "2i", 0.1284, 0.2577, 0.1869], ["H", "2i", 0.1405, 0.9861, 0.4537], ["H", "2i", 0.1578, 0.5594, 0.7465], ["H", "2i", 0.1812, 0.4497, 0.4889], ["H", "2i", 0.1999, 0.0584, 0.2526], ["H", "2i", 0.2625, 0.371, 0.7031], ["H", "2i", 0.2818, 0.2856, 0.5406], ["H", "2i", 0.3539, 0.8987, 0.0673], ["H", "2i", 0.3438, 0.356, 0.3397], ["H", "2i", 0.4037, 0.5411, 0.0864], ["H", "2i", 0.4298, 0.421, 0.1788], ["H", "2i", 0.4326, 0.8817, 0.6695], ["H", "2i", 0.4689, 0.6194, 0.552], ["H", "2i", 0.5151, 0.351, 0.0639], ["H", "2i", 0.4879, 0.9144, 0.5544], ["O", "2i", 0.1846, 0.3953, 0.8907], ["O", "2i", 0.3298, 0.7299, 0.3667], ["O", "2i", 0.5034, 0.8184, 0.2379], ["S", "2i", 0.3216, 0.8139, 0.2845], ["Br", "2i", 0.2666, 0.9339, 0.8565]], "relaxed_in": "r²SCAN+rVV10", "before_relaxation": {"source": "a measured one from the Crystallography Open Database", "space_group": "P-1", "cell": {"a": 6.699, "b": 8.465, "c": 14.107, "alpha": 101.77, "beta": 99.28, "gamma": 92.07}, "sites": [["C", "2i", 0.0384, 0.2112, 0.4136], ["C", "2i", 0.0527, 0.3528, 0.803], ["C", "2i", 0.0655, 0.2538, 0.106], ["C", "2i", 0.0861, 0.0349, 0.3819], ["C", "2i", 0.0917, 0.7584, 0.0893], ["C", "2i", 0.0946, 0.3214, 0.9564], ["C", "2i", 0.1144, 0.7362, 0.1892], ["C", "2i", 0.1222, 0.4166, 0.7231], ["C", "2i", 0.1221, 0.8269, 0.9381], ["C", "2i", 0.1817, 0.3306, 0.0535], ["C", "2i", 0.2057, 0.8358, 0.0353], ["C", "2i", 0.2273, 0.3172, 0.4679], ["C", "2i", 0.256, 0.024, 0.3212], ["C", "2i", 0.3873, 0.4137, 0.097], ["C", "2i", 0.3962, 0.303, 0.4076], ["C", "2i", 0.4471, 0.1275, 0.3772], ["H", "2i", 0.0172, 0.3903, 0.6641], ["H", "2i", 0.0189, 0.7477, 0.6452], ["H", "2i", 0.0368, 0.0293, 0.6576], ["H", "2i", 0.0648, 0.7825, 0.5431], ["H", "2i", 0.1147, 0.2562, 0.1733], ["H", "2i", 0.1277, 0.9893, 0.4408], ["H", "2i", 0.1483, 0.5343, 0.7435], ["H", "2i", 0.1931, 0.4314, 0.4831], ["H", "2i", 0.2074, 0.0666, 0.2611], ["H", "2i", 0.2471, 0.3677, 0.7085], ["H", "2i", 0.2747, 0.2848, 0.5309], ["H", "2i", 0.3339, 0.8914, 0.0638], ["H", "2i", 0.3545, 0.3468, 0.3481], ["H", "2i", 0.391, 0.5246, 0.0865], ["H", "2i", 0.415, 0.4161, 0.1676], ["H", "2i", 0.4479, 0.8788, 0.6652], ["H", "2i", 0.4813, 0.6316, 0.5534], ["H", "2i", 0.4904, 0.3546, 0.0652], ["H", "2i", 0.4984, 0.9137, 0.5637], ["O", "2i", 0.1827, 0.3897, 0.891], ["O", "2i", 0.3228, 0.737, 0.3621], ["O", "2i", 0.4943, 0.8238, 0.2365], ["S", "2i", 0.3169, 0.8195, 0.282], ["Br", "2i", 0.2661, 0.9325, 0.8602]]}}, "measured": ["Measured at 173 K: a = 6.699 Å, b = 8.465 Å, c = 14.107 Å, α = 101.77°, β = 99.28° and γ = 92.07° (Choi et al., Acta Crystallographica E, 2011; COD 2230076). The relaxed volume is 4.9% smaller. In the measured cell, the relaxed fractional coordinates put every atom but H within 0.11 Å of its measured place, and every H within 0.22 Å. A measured place of H is often rough, above all where it was found with X-rays, which hardly see H and put it too near the atom that it is bonded to."], "notes_on_the_results": {"notes": ["DFT reaches this structure both by itself and after a learned potential has taken the relaxation's first steps. No distortion of lower symmetry was looked for, except any that an order of spins or orbitals brings, so the crystal may be unstable against one.", "The strongest bonds, judged by their lengths, form separate C₁₆H₁₉O₃SBr groups, and the shortest contact between those is H–H at 2.08 Å. Between atoms other than H it is C–O at 3.12 Å.", "No moments survive from a start with parallel spins.", "The band gap is direct, at the zone-boundary point k = (0, 0, 0.5). Here k is in the reciprocal axes of the conventional cell."]}, "run_times": {"relaxation_and_ground_state": ["The learned potential PET-MAD, first guess at the structure, which DFT may not use (80 atoms): 61 s on 4 vCPUs (AMD EPYC).", "r²SCAN+rVV10 single point, 2 runs (80 atoms, 18 k-points, spin-polarised): 21 s each on 16 vCPUs (AMD EPYC).", "r²SCAN+rVV10 relaxation, 4 runs (80 atoms): from 15 s (18 k-points, 2 steps) to 62 s (18 k-points, 13 steps) on 16 vCPUs (AMD EPYC), summing to 2.2 min.", "r²SCAN+rVV10 single point with band energies, 2 runs (80 atoms, 18 k-points): 18 s (bands at 24 k-points) and 35 s (bands at 94 k-points) on 16 vCPUs (AMD EPYC).", "Together these used 65 vCPU-minutes."]}}